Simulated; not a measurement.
{"formula": "Ba3Sr3Bi2N2", "space_group": "P6_3/mmc", "property": "orbital make-up of the electronic states", "method": {"name": "r²SCAN+rVV10, with Löwdin's projections of the states", "program": "our DFT code", "known_error": "In our tests on 61 crystals, our DFT code and VASP agreed within 0.05 eV on a centre and 1 point on a share nine times in ten, but another choice of orbitals often changes a share by 10 to 60% of itself, and typically moves a centre by 0.1 eV, or by 0.3 for an early metal's d and 0.7 for a metal's p."}, "notes": ["Our DFT code projects the states on free atoms' orbitals, made orthogonal by Löwdin's method, and our own script averages over energy, so counts and shares are approximate.", "A shell's centre is the mean energy of the middle 80% of its filled states, over all its element's atoms, and its marks are the means around their 10% and 90% points. Its count includes its share of the bonds, so a formally empty shell has one too.", "What a shell has below the lowest energy that is counted, as in the 2s bands of N, O and F, is left out, so its count can be short.", "Energies are from the valence-band top, and states are counted down to −12 eV, or −17 for Ba 5p and Bi 6s. A shell may have gaps between its marks, so its centre is a mean and needn't be a level. Weight in a distant band can pull a mark far out, and the centre too.", "The shares of the highest filled and the lowest empty state are means over any states that are degenerate with them. Those within 0.3 eV can differ, since a flatter band nearby can outweigh that state.", "The rest of the states lies in shells that aren't named, such as most elements' outer s, or in no orbital, as between the atoms. Most metals' empty p shells aren't projected on, so their neighbours' counts and shares take in part of that weight.", "The empty d shells of Ba and Sr are projected on for the shares, and not for the counts.", "The d shells of Ba and Sr are wide enough to take in part of the neighbours' states, so their weight in the filled states can be too high.", "These states are calculated without spin–orbit coupling, which would split Ba 5p and Bi 6p, and could mix or swap the make-up of the band edges.", "The remaining notes are on the crystal's structure and ground state.", "The ground state's two gaps alone don't show whether spin–orbit coupling has inverted the bands.", "Without spin–orbit coupling, the gap in r²SCAN+rVV10 of a compound of Pb, Bi or Po can be far wider than the real one, as it is in PbTe and Bi₂Te₃.", "With spin–orbit coupling a gap in r²SCAN+rVV10 is usually too narrow, unless the bands are inverted, so it needn't be nearer the real one than the gap without."], "values": {"filled_shells": {"Ba 5p": {"electrons_per_atom": 5.9, "centre_eV": -13.26, "lower_mark_eV": -14.2, "upper_mark_eV": -12.1}, "Bi 6s": {"electrons_per_atom": 1.8, "centre_eV": -9.85, "lower_mark_eV": -10.1, "upper_mark_eV": -9.7}, "Bi 6p": {"electrons_per_atom": 4.8, "centre_eV": -1.4, "lower_mark_eV": -2.2, "upper_mark_eV": -0.7}, "N 2p": {"electrons_per_atom": 4.8, "centre_eV": -1.23, "lower_mark_eV": -2.0, "upper_mark_eV": -0.6}}, "shares_within_0.3_eV_of_the_valence_band_top_percent": {"N 2p": 48, "Bi 6p": 36, "Sr 4d": 6, "Ba 5d": 5, "the rest": 5}, "shares_within_0.3_eV_of_the_conduction_band_bottom_percent": {"Ba 5d": 45, "Sr 4d": 38, "N 2p": 5, "Bi 6p": 2, "Bi 6s": 1, "the rest": 9}, "shares_of_the_highest_filled_state_percent": {"N 2p": 55, "Bi 6p": 39, "the rest": 5}, "shares_of_the_lowest_empty_state_percent": {"Sr 4d": 46, "Ba 5d": 38, "N 2p": 8, "the rest": 7}}, "structure": {"cell": {"a": 7.496, "c": 12.632}, "sites": [["Ba", "6h", 0.8261, 0.6522, 0.25], ["Sr", "6g", 0.5, 0, 0], ["Bi", "2a", 0, 0, 0], ["Bi", "2c", "1/3", "2/3", 0.25], ["N", "4f", "1/3", "2/3", 0.6143]], "relaxed_in": "r²SCAN+rVV10", "starting_structure": "a calculated one from the Materials Project"}, "ground_state": {"method": "r²SCAN+rVV10", "program": "our DFT code", "energy_above_hull_meV_per_atom": 11, "magnetic_order": "none"}, "notes_on_the_results": {"notes": ["The highest energy at which Ba 5p holds most of the states is −12.64 eV, and the next band begins 0.95 eV above that."]}, "run_times": {"this_property": ["Our DFT code, r²SCAN+rVV10 single point with density of states, 2 runs (20 atoms, 75 k-points, 405-point k-mesh for the density of states): 34 to 38 s each on 16 vCPUs (AMD EPYC).", "Of these, the runs added for the analysis of the shells (methods run: r²SCAN+rVV10) used 9.1 vCPU-minutes.", "Of these, the runs added for the analysis of the band edges (methods run: r²SCAN+rVV10) used 10 vCPU-minutes.", "A calculation may also rest on runs that weren't added for it."]}}